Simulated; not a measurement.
{"formula": "C16H12CoN6S2", "space_group": "C2/c", "property": "electric field gradients and quadrupole couplings", "method": {"name": "r²SCAN+rVV10", "program": "dft", "known_error": "In our tests on 74 crystals, none a known magnet or with a U, 83 quadrupole couplings lay typically 10% from the measured ones, but small ones can be far off, and in four salts with nearly degenerate d orbitals Fe's Mössbauer splittings were mostly 1.6 to 3 times too large."}, "notes": ["The gradients are for atoms at rest. Vzz is the tensor's principal value of largest size. A coupling is the size of eQVzz/h, for the isotope's tabulated quadrupole moment Q (Stone, IAEA, INDC(NDS)-0833, 2021). A site's number counts its element's sites in the structure's order.", "The gradients are those of the magnetic state, whose order, uneven filling of the orbitals or slight distortion can give a site a gradient or an asymmetry that the structure's symmetry forbids. Where it makes a site's atoms differ, the largest is given. An NQR line leaves out the hyperfine field of that order, which would split it.", "Our tests had no ²H, and no ¹⁴N in a molecule. Where water or a CH₃, NH₃ or NH₄ group turns, a measured coupling is an average, and can be far smaller.", "The remaining notes are on the crystal's structure and ground state.", "Without a U, the gap in r²SCAN+rVV10 of a compound with moments on an open d shell can be several times too narrow.", "r²SCAN+rVV10 can choose the wrong magnetic order, or give one to a crystal that really has none."], "caution": "The crystal's structure or ground state is in some doubt; see the notes after the results.", "values": {"sites": {"Co": {"Vzz_1e21_V_per_m2": -11.4, "asymmetry": 0.64, "Vzz_axis": "at 86° to its shortest bond (to N)", "isotope": "59Co", "quadrupole_coupling_size_MHz": 115, "highest_NQR_line_MHz": 23.7}, "C1": {"Vzz_1e21_V_per_m2": -3.21, "asymmetry": 0.18}, "C2": {"Vzz_1e21_V_per_m2": -3.7, "asymmetry": 0.11}, "C3": {"Vzz_1e21_V_per_m2": -2.72, "asymmetry": 0.61}, "C4": {"Vzz_1e21_V_per_m2": -1.54, "asymmetry": 0.72}, "C5": {"Vzz_1e21_V_per_m2": 2.35, "asymmetry": 0.3}, "C6": {"Vzz_1e21_V_per_m2": 3.04, "asymmetry": 0.38}, "C7": {"Vzz_1e21_V_per_m2": 2.61, "asymmetry": 0.1}, "C8": {"Vzz_1e21_V_per_m2": 3.66, "asymmetry": 0.04}, "N1": {"Vzz_1e21_V_per_m2": -2.77, "asymmetry": 0.11, "isotope": "14N", "quadrupole_coupling_size_MHz": 1.37, "highest_NQR_line_MHz": 1.06}, "N2": {"Vzz_1e21_V_per_m2": -5.72, "asymmetry": 0.38, "isotope": "14N", "quadrupole_coupling_size_MHz": 2.83, "highest_NQR_line_MHz": 2.39}, "N3": {"Vzz_1e21_V_per_m2": -6.51, "asymmetry": 0.41, "isotope": "14N", "quadrupole_coupling_size_MHz": 3.22, "highest_NQR_line_MHz": 2.74}, "H1": {"Vzz_1e21_V_per_m2": 3.36, "asymmetry": 0.14, "isotope": "2H", "quadrupole_coupling_size_MHz": 0.232, "highest_NQR_line_MHz": 0.182}, "H2": {"Vzz_1e21_V_per_m2": 3.25, "asymmetry": 0.13, "isotope": "2H", "quadrupole_coupling_size_MHz": 0.224, "highest_NQR_line_MHz": 0.175}, "H3": {"Vzz_1e21_V_per_m2": 2.77, "asymmetry": 0.08, "isotope": "2H", "quadrupole_coupling_size_MHz": 0.192, "highest_NQR_line_MHz": 0.148}, "H4": {"Vzz_1e21_V_per_m2": 2.9, "asymmetry": 0.06, "isotope": "2H", "quadrupole_coupling_size_MHz": 0.201, "highest_NQR_line_MHz": 0.154}, "H5": {"Vzz_1e21_V_per_m2": 2.8, "asymmetry": 0.06, "isotope": "2H", "quadrupole_coupling_size_MHz": 0.193, "highest_NQR_line_MHz": 0.148}, "H6": {"Vzz_1e21_V_per_m2": 2.85, "asymmetry": 0.06, "isotope": "2H", "quadrupole_coupling_size_MHz": 0.197, "highest_NQR_line_MHz": 0.151}, "S": {"Vzz_1e21_V_per_m2": 21.2, "asymmetry": 0.14, "isotope": "33S", "quadrupole_coupling_size_MHz": 35.5, "highest_NQR_line_MHz": 17.8}}}, "structure": {"cell": {"a": 21.742, "b": 7.47, "c": 11.004, "beta": 113.24}, "sites": [["Co", "4a", 0, 0, 0], ["C", "8f", 0.0662, 0.2974, 0.2216], ["C", "8f", 0.106, 0.0903, 0.8684], ["C", "8f", 0.1379, 0.1765, 0.6864], ["C", "8f", 0.1558, 0.1179, 0.8178], ["C", "8f", 0.188, 0.1931, 0.6387], ["C", "8f", 0.2232, 0.0871, 0.8998], ["C", "8f", 0.2276, 0.3877, 0.1484], ["C", "8f", 0.2456, 0.3368, 0.2795], ["N", "8f", 0.0468, 0.1869, 0.1391], ["N", "8f", 0.0656, 0.064, 0.9101], ["N", "8f", 0.071, 0.2163, 0.605], ["H", "8f", 0.0482, 0.2867, 0.655], ["H", "8f", 0.0684, 0.2902, 0.5249], ["H", "8f", 0.1743, 0.2381, 0.5376], ["H", "8f", 0.1755, 0.4086, 0.0849], ["H", "8f", 0.207, 0.319, 0.3176], ["H", "8f", 0.2359, 0.0459, 1.0012], ["S", "8f", 0.0934, 0.4491, 0.3362]], "relaxed_in": "r²SCAN+rVV10", "starting_structure": "a measured one from the Crystallography Open Database"}, "ground_state": {"method": "r²SCAN+rVV10", "program": "dft", "energy_above_hull_meV_per_atom": 237, "magnetic_order": "ferromagnetic", "kind_of_order_is_decided_in_this_method": false}, "notes_on_the_results": {"notes": ["By Löwdin's projections, Co's d orbitals hold 7.25 electrons, and dxy + dx²−y² − (dxz + dyz)/2 − dz² is −0.47, with z along the axis of Vzz. These counts move charge from anions to cations, so they compare only between sites with like neighbours, and to about 0.03 electron. A positive imbalance makes Vzz more positive, but uneven p orbitals, which aren't counted, often outweigh it.", "The remaining notes are on the crystal's structure and ground state.", "The magnetic order is undecided, since the lowest states are too close to rank with confidence."]}, "run_times": {"this_property": ["r²SCAN+rVV10 single point with electric field gradients (74 atoms, 64 k-points, spin-polarised): 2.8 min on 16 vCPUs (AMD EPYC).", "r²SCAN+rVV10 single point (74 atoms, 64 k-points, spin-polarised): 3.7 min on 16 vCPUs (AMD EPYC).", "Together these used 1.7 vCPU-hours."]}}